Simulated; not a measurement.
{"material": "amorphous Hf₆₆Al₂₀La₁₄ oxide", "family": "amorphous high-κ oxides", "design": {"base": "Hf", "second": "La", "second_percent": 14, "third": "Al", "third_percent": 20, "fourth": null, "fourth_percent": 0, "nitrogen": 0}, "nominal_atomic_percent": {"Al": 7.07, "Hf": 23.32, "La": 4.95, "O": 64.66}, "method": "One cell of this glass, which learned potentials quenched from the melt and DFT then relaxed. One cell's values scatter about the glass's. Springs kept the hot anions from pairing. So fast a quench leaves more disorder than a real glass has, and the composition may really crystallise or unmix. VASP then calculated the cells in r²SCAN+rVV10 at one k-point, without spin. A cell counts as relaxed if no force is over 0.15 eV/Å. A learned potential proposes how the ions follow a strain or a field, and directions in which it slides are pinned. That can leave one cell's modulus a fifth too high. The moduli are Voigt's averages, an upper bound. Neighbours are counted within 1.32 times the cation's usual distance to its three nearest anions, and their means are over the cations. The mean bond length averages each kind of bond's median. The formation energy is from the elements' crystals and molecules, whose runs had their own cutoff and k-meshes, with no correction. The electrons' responses are plain r²SCAN's. The spectrum is of independent electrons on a finer mesh, with the empty bands raised by HSE06's shift. Tauc's line is fitted where α is 30,000 to 200,000 per cm, and no gap is given where it ends well below the cells' lowest transitions. The index is at 633 nm, from ε∞ in a finite field, with that spectrum's dispersion.", "check_against_measurements": {"summary": "Against measurements on dense films and bulk glasses of oxides and oxynitrides, this method's mean error, and its root-mean-square error in a change, were: density 1% low and 5% (45 cases); Young's modulus 18% low and 21% (29 cases); index 1% high and 3% (34 cases); dielectric constant κ 3% low and 37% (76 cases); Tauc gap 13% low and 23% (31 cases, and 1 with no value). Over amorphous materials of all sorts, they were 1% high and 2% for 50 bond lengths, and 1% high and 13% for 53 coordination numbers. No formation energy or thermal conductivity was compared.", "properties": {"density": {"bar": "met", "least_change_taken_as_resolved": "12%"}, "Young's modulus": {"bar": "missed, with an error in a change of 21% (23% among films), against a bar of 11% and 64% for predicting no change", "least_change_taken_as_resolved": "26%"}, "refractive index": {"bar": "missed, with an error in a change of 4.1% among films, against a bar of 3.5% and 19% for predicting no change", "least_change_taken_as_resolved": "7%"}, "dielectric constant κ": {"bar": "missed, with an error in a change of 37% (45% among films), against a bar of 15% and 90% for predicting no change", "least_change_taken_as_resolved": "57%"}, "Tauc gap": {"bar": "missed, with an error in a change of 23%, against a bar of 9% and 39% for predicting no change", "least_change_taken_as_resolved": "26%"}, "mean bond length": {"bar": "missed, with an error in a change of 2.7% among films, against a bar of 2% and 22% for predicting no change", "least_change_taken_as_resolved": "4%"}, "mean coordination number": {"bar": "missed, with an error in a change of 13% (15% among films), against a bar of 10% and 69% for predicting no change", "least_change_taken_as_resolved": "17%"}}}, "atoms_in_the_cell": {"Al": 7, "Hf": 23, "La": 5, "O": 64}, "density_g_per_cm3": 7.9, "youngs_modulus_gpa": 124.321, "mean_coordination": 6.171, "mean_bond_length_angstrom": 2.128, "formation_energy_ev_per_atom": -3.671, "static_dielectric_constant": 19.748, "refractive_index": 2.009, "tauc_gap_ev": 5.844, "bulk_modulus_gpa": 95.037, "shear_modulus_gpa": 48.488, "electronic_dielectric_constant": 3.93, "hse06_gap_between_levels_at_gamma_ev": 5.592, "failures": [], "structure_from_the_learned_potential": {"cubic_cell_side_angstrom": 10.863, "positions_angstrom": {"Al": [[3.465, 9.233, 4.909], [3.477, 8.243, 7.938], [8.077, 7.035, 10.347], [5.307, 2.66, 6.624], [9.897, 2.536, 4.128], [2.696, 6.444, 0.256], [0.986, 8.974, 8.995]], "Hf": [[5.352, 10.352, 6.93], [9.167, 10.122, 10.458], [9.442, 4.885, 5.917], [8.32, 0.062, 5.877], [5.289, 5.411, 1.024], [0.078, 4.951, 8.973], [10.752, 7.003, 0.732], [9.412, 9.643, 3.328], [1.176, 1.02, 1.565], [3.867, 5.114, 8.57], [4.583, 5.377, 5.277], [5.74, 8.381, 3.306], [6.721, 3.635, 3.453], [7.195, 4.706, 8.792], [6.983, 1.44, 9.053], [1.229, 6.917, 5.971], [1.806, 3.61, 6.431], [1.785, 8.993, 2.717], [3.819, 1.379, 4.128], [9.052, 6.584, 3.197], [0.761, 1.602, 9.293], [6.806, 7.35, 6.875], [7.014, 0.647, 2.15]], "La": [[4.359, 2.238, 0.454], [9.005, 3.737, 0.917], [5.263, 9.064, 10.591], [0.872, 10.612, 6.097], [1.719, 4.287, 3.014]], "O": [[10.616, 0.736, 0.078], [0.018, 2.522, 2.58], [4.759, 4.14, 10.068], [8.787, 7.269, 1.171], [2.528, 5.52, 5.008], [3.326, 9.517, 6.685], [1.856, 7.504, 1.353], [2.701, 2.864, 4.756], [5.742, 9.933, 2.032], [10.613, 8.103, 2.651], [3.044, 6.662, 7.297], [5.143, 9.882, 4.833], [6.559, 0.934, 0.184], [7.771, 6.788, 8.524], [2.681, 8.79, 9.389], [5.234, 8.473, 8.04], [8.004, 6.247, 5.639], [8.516, 3.559, 4.733], [8.631, 0.346, 8.865], [2.186, 1.699, 10.588], [2.383, 10.297, 1.38], [9.748, 9.527, 5.336], [0.314, 10.589, 2.962], [10.629, 3.264, 9.892], [7.786, 10.828, 4.011], [6.133, 3.075, 8.092], [4.364, 1.252, 6.133], [10.602, 8.686, 10.26], [8.184, 2.292, 2.602], [3.668, 8.354, 3.35], [5.573, 7.347, 1.57], [2.611, 10.693, 4.24], [4.14, 6.633, 10.143], [7.859, 8.171, 3.521], [5.101, 5.113, 3.355], [5.574, 1.749, 3.183], [3.23, 5.084, 1.261], [7.591, 8.797, 10.264], [3.874, 3.909, 6.835], [1.175, 1.959, 7.281], [7.192, 9.347, 6.618], [5.307, 0.234, 8.858], [5.4, 7.208, 5.24], [7.864, 5.127, 2.665], [0.186, 3.662, 5.024], [0.448, 5.228, 6.974], [1.702, 8.492, 4.848], [5.823, 3.658, 5.284], [5.657, 5.635, 7.508], [2.052, 4.173, 8.573], [0.723, 8.15, 7.452], [6.044, 3.606, 1.464], [1.24, 6.14, 10.179], [10.471, 6.349, 4.768], [6.818, 1.084, 6.801], [7.811, 3.105, 9.912], [9.88, 1.241, 5.345], [10.582, 5.421, 2.012], [0.571, 10.605, 8.506], [9.014, 4.469, 7.842], [8.666, 10.403, 1.542], [2.845, 2.081, 2.309], [6.95, 5.659, 10.625], [9.596, 5.912, 10.164]]}}, "structure_relaxed_by_dft": {"cubic_cell_side_angstrom": 10.812, "positions_angstrom": {"Al": [[3.442, 9.163, 4.891], [3.451, 8.187, 7.913], [8.031, 7.029, 10.315], [5.28, 2.626, 6.594], [9.79, 2.521, 4.018], [2.69, 6.384, 0.253], [0.983, 8.929, 8.985]], "Hf": [[5.291, 10.313, 6.914], [9.096, 10.095, 10.392], [9.394, 4.854, 5.889], [8.286, 0.075, 5.893], [5.303, 5.379, 1.076], [0.059, 4.939, 8.925], [10.7, 6.972, 0.745], [9.384, 9.608, 3.346], [1.206, 0.998, 1.531], [3.834, 5.078, 8.531], [4.558, 5.368, 5.289], [5.72, 8.384, 3.298], [6.693, 3.611, 3.474], [7.125, 4.702, 8.773], [6.983, 1.449, 8.98], [1.207, 6.875, 5.951], [1.787, 3.584, 6.365], [1.777, 8.935, 2.708], [3.84, 1.313, 4.109], [8.989, 6.553, 3.199], [0.753, 1.611, 9.233], [6.775, 7.328, 6.834], [7.03, 0.643, 2.153]], "La": [[4.377, 2.211, 0.411], [8.971, 3.726, 0.91], [5.163, 9.027, 10.56], [0.88, 10.593, 6.055], [1.732, 4.241, 2.983]], "O": [[10.555, 0.741, 0.061], [0.069, 2.511, 2.513], [4.816, 4.131, 10.0], [8.737, 7.258, 1.183], [2.502, 5.458, 4.995], [3.295, 9.459, 6.66], [1.864, 7.419, 1.374], [2.674, 2.792, 4.715], [5.687, 9.938, 2.012], [10.564, 8.056, 2.662], [3.041, 6.61, 7.249], [5.075, 9.926, 4.784], [6.653, 0.93, 0.165], [7.724, 6.771, 8.489], [2.683, 8.757, 9.369], [5.204, 8.436, 8.011], [7.944, 6.216, 5.577], [8.437, 3.544, 4.733], [8.616, 0.332, 8.711], [2.196, 1.689, 10.518], [2.4, 10.205, 1.335], [9.701, 9.48, 5.37], [0.329, 10.54, 2.939], [10.584, 3.266, 9.871], [7.73, 10.755, 4.015], [6.101, 3.07, 8.048], [4.277, 1.247, 6.149], [10.536, 8.67, 10.239], [8.251, 2.267, 2.664], [3.654, 8.296, 3.334], [5.54, 7.336, 1.577], [2.584, 10.613, 4.197], [4.117, 6.604, 10.077], [7.808, 8.148, 3.517], [5.082, 5.097, 3.348], [5.606, 1.744, 3.209], [3.243, 5.003, 1.215], [7.532, 8.779, 10.217], [3.846, 3.879, 6.801], [1.089, 1.96, 7.219], [7.118, 9.32, 6.57], [5.265, 0.272, 8.846], [5.339, 7.236, 5.222], [7.785, 5.116, 2.632], [0.153, 3.645, 4.954], [0.444, 5.183, 6.929], [1.689, 8.434, 4.827], [5.781, 3.655, 5.279], [5.617, 5.618, 7.436], [2.032, 4.129, 8.529], [0.723, 8.058, 7.473], [6.065, 3.551, 1.461], [1.233, 6.116, 10.128], [10.404, 6.336, 4.764], [6.733, 1.113, 6.735], [7.801, 3.103, 9.84], [9.822, 1.224, 5.237], [10.519, 5.379, 2.018], [0.617, 10.554, 8.463], [8.962, 4.476, 7.815], [8.653, 10.334, 1.551], [2.898, 2.021, 2.278], [6.913, 5.654, 10.599], [9.54, 5.901, 10.126]]}}, "run_times": ["melt and quench on the learned potential PET-MAD-S 1.6 (with VASP's single points, to correct its pressure), 6 runs (99 to 102 atoms): 3,931 to 10,403 s each on 4 vCPUs (AMD EPYC, Intel Xeon).", "r²SCAN+rVV10 relaxation in VASP, 6 runs (99 to 102 atoms): 362 to 1,245 s each on 16 vCPUs (AMD EPYC, Intel Xeon).", "r²SCAN response to a field in VASP, 4 runs (99 to 102 atoms): 2,077 to 2,662 s each on 16 vCPUs (AMD EPYC, Intel Xeon).", "r²SCAN+rVV10 force constants in VASP, 4 runs (99 to 102 atoms): 774 to 1,088 s each on 16 vCPUs (AMD EPYC, Intel Xeon).", "r²SCAN+rVV10 elastic constants in VASP, 6 runs (99 to 102 atoms): 927 to 2,725 s each on 16 vCPUs (AMD EPYC, Intel Xeon).", "HSE06 levels in VASP, 4 runs (99 to 102 atoms): 178 to 327 s each on 16 vCPUs (AMD EPYC, Intel Xeon).", "r²SCAN optical spectrum in VASP, 4 runs (99 to 102 atoms): 744 to 1,043 s each on 16 vCPUs (AMD EPYC, Intel Xeon)."]}